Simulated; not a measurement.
{"formula": "Sr2IrGa", "space_group": "R3m", "property": "optical response and colour of a metal", "method": {"name": "r²SCAN+rVV10", "program": "dft", "known_error": "In our tests on 21 metals, its reflectance near 633 nm missed the measured one by 4 percentage points in the median, but by 19 to 28 in copper, TiN and AuAl₂, and in an earlier test by 38 in VN."}, "notes": ["The spectrum is that of independent particles, without local fields or spin–orbit coupling. The free electrons' damping isn't calculated, but taken as 0.1 eV. The transitions between bands are smeared by 0.1 eV, and their lifetimes, which would smooth peaks and dips, are left out.", "A reflectance is a flat surface's at normal incidence, and the colour is that of its mirror reflection in daylight. They and ε are means over polarisations. The film is free-standing and has that mean ε, and the sunlight is AM1.5G. The sphere is far smaller than the wavelength, and a value for a range is a mean over photon energy.", "Local fields would change ε most for light polarised perpendicular to its layers.", "The lowest plasmon is taken as the first energy at which ε₁ rises through zero with an ε₂ under 2, or under 5 if that zero is sharp. The strongest peak of energy loss can lie far higher."], "values": {"unscreened_plasma_energy_of_free_electrons_eV": 3.35, "least_unscreened_plasma_energy_over_polarisations_eV": 2.78, "polarisation_of_plasmon_and_onset": "across c", "lowest_plasmon_eV": 6.04, "interband_onset_eV": null, "reflectance_percent": {"450 nm": 51, "550 nm": 47, "633 nm": 41, "650 nm": 42}, "permittivity_at_633_nm": {"ε1": 0.2, "ε2": 10}, "interband_ε2": {"0.5 eV": 87, "0.75 eV": 33, "1 eV": 13, "1.25 eV": 8.0, "1.5 eV": 5.8, "2 eV": 10, "3 eV": 5.5, "5 eV": 2.6}, "colour_CIELAB": {"L*": 74, "a*": -5, "b*": -6, "C*": 7}, "sunlight_absorbed_by_an_opaque_piece_percent": 45, "daylight_through_a_10_nm_film_percent": 35, "width_of_hyperbolic_range_eV": 0.0, "absorption_of_a_small_sphere_in_water_um2_per_um3": {"400 to 700 nm": 25, "700 to 1350 nm": 13}, "mean_interband_ε2_from_800_to_2500_nm": 25}, "structure": {"cell": {"a": 4.289, "c": 24.413}, "sites": [["Sr", "3a", 0, 0, 0], ["Sr", "3a", 0, 0, 0.1702], ["Ir", "3a", 0, 0, 0.4182], ["Ga", "3a", 0, 0, 0.7518]], "relaxed_in": "r²SCAN+rVV10", "starting_structure": "a calculated one from the Open Quantum Materials Database"}, "ground_state": {"method": "r²SCAN+rVV10", "program": "dft", "energy_above_hull_meV_per_atom": 0, "magnetic_order": "none"}, "notes_on_the_results": {"notes": ["The free electrons' plasma energy is 3.35 eV (3.6 across c and 2.8 along c). The plasmon is given for light polarised across c, where the crystal conducts best. That polarisation's ε₁ first rises through zero at 1.59 eV, but with an ε₂ of 7.7 that is too damped to count as a plasmon. The lowest zero that is sharp, or has little loss, is the plasmon at 6.04 eV. By axis, the lowest plasmons are: 6.04 eV (a zero at 1.59 eV is too damped) across c and none under 8 eV (a zero at 1.51 eV is too damped) along c.", "Up to 8 eV, the mean ε₂ of the transitions between bands has local peaks of 14 at 2.2 eV and 4.4 at 4.3 eV. For light polarised across c, the ε₂ of the transitions between bands is already over 1 at 0.3 eV, the lowest energy that is looked at, so no onset is given. A clear window, in which it stays under 1 just above the plasmon, is looked for only where the plasmon lies under 5 eV.", "At 633 nm, by axis, ε is −0.82 + 13i across c and 2.2 + 5.6i along c. Depending on the polarisation, it reflects 48% across c and 27% along c, a contrast of 21 points.", "Between 0.5 and 5 eV, a small sphere of it in water absorbs with its most prominent peak at 4.58 eV, where its cross-section for each volume is 106 μm² per μm³ and ε is −2.0 + 3.0i for the polarisation that absorbs most. The sphere's plasmon needs ε₁ near −3.5 and a small ε₂.", "From 2.14 eV to 4.39 eV, ε₁ is negative for one polarisation and positive for another, and that is the widest of several such stretches. But to count as hyperbolic it has to be larger in size than ε₂ in both, and no such range is 0.05 eV wide. Within that stretch it comes nearest at 2.32 eV, where ε is −6.2 + 15i across c and 2.7 + 6.7i along c."]}, "run_times": {"this_property": ["r²SCAN+rVV10 single point with independent-particle optics (4 atoms, 500 k-points, 51 empty bands): 12 min on 4 vCPUs (AMD EPYC)."]}}